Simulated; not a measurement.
{"material": "amorphous SiO₂/largely crystalline HfO₂ with an oxide layer of 50% Sn and 50% Zr", "family": "dipole layers between amorphous silica and largely crystalline hafnia", "design": {"dopant": "Zr", "codopant": "Sn", "share": 50}, "added_cations_1e14_per_cm2": {"Sn": 3.63, "Zr": 3.63}, "method": "Learned potentials made this structure. NEP89 quenched the two films, and PET-MAD relaxed them, and then, with every mass set to 25 u, melted the middle of the stack at 5000 K, held it at 3200 K for 4.5 ps, cooled it to 1400 K in 9 ps and then to 100 K, and relaxed it. r²SCAN at 500 eV (PAW, Γ point, dipole correction) then relaxed it for up to 12 steps, towards 0.12 eV/Å. Atoms tagged 0 stayed where the potentials put them, and those tagged 2 moved as one body. The undoped stacks' and crystalline oxides' values were calculated beforehand in the DFT code, with the same PAW files. A threshold shift is the vacuum step of a blank, which is the same stack with a layer of HfO₂, less this stack's.", "check_against_measurements": "This method missed its check: for six elements, differences between mean shifts were 0.32 V off, where 0.25 was allowed and predicting no change gives 0.44. That supports a large change's direction, and not its size. The other quantities are unchecked. No measured shift was compared for Sn. No measured shift was compared for Zr.", "limits": "There is no silicon channel, gate metal or fixed charge, and the layer was put at the interface by hand. The potentials have no explicit long-range electrostatics. PET-MAD's energies favour large dipoles more than r²SCAN's do, so it probably exaggerates differences between layers. The slab's free faces can set its gap. The melt's height is fixed by an assumed volume for each oxide, which the added thickness mostly repeats.", "note": "This is one small glass. Its step scatters from glass to glass by 0.6 to 1.2 V, depending on the layer, so only the mean of many is a prediction. A state's shares are as the DFT code divides it among the atoms, and another division would give other shares.", "zero_of_the_shifts": "The blank only adds HfO₂ to HfO₂, which should shift nothing, yet its vacuum step lies 0.26 ± 0.05 V from that of the stack with no layer, for an unknown cause. So the zero of these shifts is unsure by about that much, and those from the blank were mostly more negative than the measured ones. This layer's mean shift is negative from the blank and positive from the stack with no layer, so the calculation doesn't show which way it moves a threshold.", "threshold_shift_of_all_cells_V": {"mean": -0.092, "standard_error": 0.066, "cells": 121, "mean_from_the_stack_with_no_layer": 0.193}, "r2SCAN": {"vacuum_step_hafnia_less_silica_eV": -0.249, "slab_gap_eV": 0.722, "highest_filled_state_shares": {"O": 0.94, "Si": 0.0, "Hf": 0.06, "Zr": 0.0, "Sn": 0.0}, "lowest_empty_state_shares": {"O": 0.52, "Si": 0.03, "Hf": 0.01, "Zr": 0.02, "Sn": 0.42}, "threshold_shift_V": -1.592, "largest_force_left_eV_per_angstrom": 0.52, "dopants": {"Sn": {"effective_coordination_number": 4.88, "oxygen_bond_angstrom": 2.037, "share_of_its_oxygens_on_Si": 0.33, "share_of_its_oxygens_on_Hf": 0.56}, "Zr": {"effective_coordination_number": 5.35, "oxygen_bond_angstrom": 2.088, "share_of_its_oxygens_on_Si": 0.4, "share_of_its_oxygens_on_Hf": 0.5}}, "Si_O_Si_bridges": 40, "oxygens_on_one_Si": 16, "O_O_bonds": 0}, "structure_from_the_learned_potentials": {"cell_angstrom": [10.5, 10.5, 30.0], "elements": "O Si O Si O O Si Si O Si O Si O O O O Si O O O O Si Si O O O Si O O O O O Si O O O O Si O O O O Si O O Si Si Si O O O Si O O Si O O O O O O Si Si O O O O O Si Si Si Si O Hf O O Hf O O O Hf Hf O O O Hf O Hf O Hf O O Hf O O O O Hf O O O O O Hf Hf O O Hf Hf O O Hf Hf O Hf O O Hf O O O O O O O O Hf O Hf O Hf O O O O O O Hf O O O Hf Hf Hf O O Zr Zr O O Sn O O O O Sn O O Zr O O O Zr O O O Sn Sn", "tags": "001110000111110001010111100110010101011101101011111100110110000000000011112222222112121111212222121111112121222222222121111222211122121211112111111111111111111111111111", "positions_angstrom": [[10.264, 2.8, 5.739], [2.263, 7.018, 7.284], [6.896, 1.0, 10.51], [0.73, 0.584, 12.954], [5.339, 9.468, 11.104], [3.798, 2.827, 8.529], [10.419, 5.594, 7.779], [8.931, 3.667, 6.248], [3.517, 6.931, 6.281], [6.028, 8.987, 12.482], [4.264, 1.214, 10.387], [3.739, 2.718, 10.117], [0.552, 4.57, 14.262], [2.307, 5.259, 18.632], [2.628, 7.058, 8.864], [5.298, 7.05, 8.104], [6.586, 6.3, 8.697], [5.022, 8.945, 13.768], [7.691, 7.498, 8.762], [8.822, 6.776, 10.941], [1.378, 5.684, 7.1], [4.639, 8.801, 15.349], [7.325, 7.618, 15.709], [9.264, 2.208, 10.152], [1.767, 0.118, 14.094], [4.754, 1.205, 6.587], [3.985, 2.627, 6.924], [9.711, 10.459, 13.069], [5.996, 3.955, 14.361], [5.816, 10.239, 8.558], [1.142, 0.468, 6.37], [8.041, 6.749, 16.865], [9.658, 3.0, 8.809], [10.434, 3.633, 16.938], [2.437, 2.69, 6.376], [8.509, 4.562, 14.975], [10.167, 6.987, 8.556], [7.371, 6.303, 11.472], [4.508, 3.923, 10.984], [3.463, 7.788, 15.699], [7.506, 3.908, 5.462], [0.73, 7.933, 10.599], [5.555, 0.22, 10.115], [3.308, 9.922, 7.68], [2.139, 2.599, 14.988], [5.055, 7.336, 6.517], [1.332, 9.484, 10.321], [9.093, 7.724, 9.626], [6.49, 5.745, 10.216], [0.99, 0.141, 11.362], [9.082, 9.319, 10.088], [3.049, 4.466, 11.597], [1.452, 8.335, 6.776], [1.031, 9.946, 8.776], [2.284, 7.326, 10.399], [6.729, 6.522, 14.666], [5.306, 8.948, 6.294], [2.664, 6.016, 11.242], [6.565, 7.505, 12.17], [5.923, 6.235, 5.652], [10.247, 4.506, 8.962], [1.723, 9.815, 7.354], [6.281, 4.722, 6.223], [6.855, 5.044, 7.712], [4.933, 3.802, 6.295], [8.547, 2.899, 7.631], [9.44, 5.187, 6.558], [0.447, 2.175, 8.224], [0.943, 2.064, 6.655], [4.836, 10.209, 7.252], [7.122, 5.052, 14.167], [2.108, 4.139, 14.558], [0.872, 0.525, 16.997], [9.292, 1.424, 20.481], [0.622, 6.315, 24.475], [0.617, 8.757, 24.536], [9.371, 2.369, 24.114], [2.367, 6.364, 22.516], [4.117, 6.314, 24.473], [2.368, 1.117, 22.532], [2.368, 7.61, 24.105], [9.651, 1.538, 17.245], [2.524, 10.368, 19.027], [9.368, 9.089, 22.723], [6.009, 8.472, 16.193], [5.87, 2.369, 24.114], [5.734, 10.437, 18.698], [5.961, 1.422, 20.337], [7.859, 0.583, 16.851], [2.444, 6.457, 20.364], [5.865, 6.368, 22.515], [4.2, 2.497, 20.302], [0.621, 4.952, 22.998], [2.368, 3.835, 22.717], [7.619, 8.757, 24.538], [0.619, 3.514, 24.533], [7.566, 10.364, 20.755], [9.368, 7.613, 24.106], [0.529, 2.181, 12.78], [9.385, 8.153, 18.912], [7.619, 5.286, 20.852], [5.237, 5.178, 18.684], [5.989, 2.446, 18.425], [9.316, 6.562, 20.36], [4.119, 10.204, 23.014], [0.652, 10.408, 20.864], [9.371, 6.365, 22.519], [4.178, 3.507, 18.51], [7.62, 10.205, 23.016], [5.87, 3.84, 22.719], [7.62, 1.072, 24.491], [2.369, 2.367, 24.114], [0.619, 10.204, 23.015], [9.372, 3.835, 22.715], [7.622, 4.951, 22.996], [0.622, 1.07, 24.491], [4.117, 8.755, 24.534], [0.662, 9.236, 19.228], [4.12, 1.069, 24.49], [7.581, 2.382, 20.783], [4.049, 5.193, 20.937], [2.214, 2.683, 18.791], [0.616, 2.442, 20.72], [5.87, 9.093, 22.727], [7.622, 3.514, 24.529], [5.869, 1.121, 22.532], [5.868, 7.611, 24.105], [0.534, 6.714, 16.46], [5.761, 1.069, 16.92], [5.82, 7.964, 18.93], [4.118, 4.951, 22.998], [2.368, 9.09, 22.723], [0.642, 5.167, 20.842], [9.37, 1.116, 22.533], [4.063, 7.659, 20.712], [7.617, 6.317, 24.469], [4.198, 10.252, 16.019], [2.402, 1.385, 20.398], [0.735, 7.696, 20.516], [8.293, 8.742, 15.082], [4.118, 3.512, 24.53], [2.441, 0.934, 15.866], [7.584, 9.061, 19.202], [5.818, 6.279, 20.289], [6.339, 1.13, 14.926], [4.014, 2.138, 16.882], [0.579, 3.879, 19.169], [8.156, 0.189, 14.58], [2.845, 8.861, 10.635], [2.798, 4.979, 15.743], [9.544, 5.428, 16.69], [8.126, 2.152, 12.99], [7.244, 10.037, 12.752], [4.228, 0.006, 20.911], [2.969, 4.327, 13.178], [5.943, 2.282, 13.169], [9.394, 2.67, 18.898], [7.592, 7.69, 20.598], [2.394, 6.552, 16.888], [9.497, 0.117, 18.883], [2.52, 7.903, 18.591], [9.681, 5.439, 18.726], [8.695, 0.563, 11.18], [2.292, 3.269, 10.718], [7.578, 5.142, 12.591], [9.522, 1.648, 15.207], [4.156, 9.122, 19.359], [9.701, 3.146, 13.893]]}, "structure_after_r2SCAN": {"cell_angstrom": [10.5, 10.5, 30.0], "elements": "O Si O Si O O Si Si O Si O Si O O O O Si O O O O Si Si O O O Si O O O O O Si O O O O Si O O O O Si O O Si Si Si O O O Si O O Si O O O O O O Si Si O O O O O Si Si Si Si O Hf O O Hf O O O Hf Hf O O O Hf O Hf O Hf O O Hf O O O O Hf O O O O O Hf Hf O O Hf Hf O O Hf Hf O Hf O O Hf O O O O O O O O Hf O Hf O Hf O O O O O O Hf O O O Hf Hf Hf O O Zr Zr O O Sn O O O O Sn O O Zr O O O Zr O O O Sn Sn", "tags": "001110000111110001010111100110010101011101101011111100110110000000000011112222222112121111212222121111112121222222222121111222211122121211112111111111111111111111111111", "positions_angstrom": [[10.264, 2.8, 5.739], [2.263, 7.018, 7.284], [6.589, 1.199, 10.821], [0.726, 0.402, 12.921], [5.379, 9.354, 10.979], [3.798, 2.827, 8.529], [10.419, 5.594, 7.779], [8.931, 3.667, 6.248], [3.517, 6.931, 6.281], [6.01, 8.819, 12.365], [4.066, 1.065, 10.338], [3.67, 2.625, 10.089], [0.594, 4.504, 14.066], [2.266, 4.895, 18.404], [2.628, 7.058, 8.864], [5.298, 7.05, 8.104], [6.586, 6.3, 8.697], [4.962, 8.798, 13.606], [7.691, 7.498, 8.762], [8.857, 6.8, 10.911], [1.378, 5.684, 7.1], [4.518, 8.591, 15.182], [7.164, 7.272, 15.525], [9.191, 2.135, 10.089], [1.823, -0.041, 13.991], [4.754, 1.205, 6.587], [3.985, 2.627, 6.924], [9.741, 10.15, 12.946], [5.927, 3.689, 13.706], [5.816, 10.239, 8.558], [1.142, 0.468, 6.37], [7.921, 6.481, 16.708], [9.658, 3.0, 8.809], [10.114, 3.253, 16.407], [2.437, 2.69, 6.376], [8.363, 4.224, 14.818], [10.167, 6.987, 8.556], [7.439, 6.224, 11.402], [4.576, 3.639, 11.065], [3.298, 7.614, 15.497], [7.506, 3.908, 5.462], [0.808, 7.883, 10.629], [5.448, 0.193, 10.112], [3.308, 9.922, 7.68], [1.932, 2.463, 14.884], [5.055, 7.336, 6.517], [1.383, 9.426, 10.289], [9.093, 7.726, 9.589], [6.516, 5.672, 10.18], [0.965, 0.095, 11.29], [9.085, 9.325, 10.035], [3.145, 4.41, 11.567], [1.452, 8.335, 6.776], [1.031, 9.946, 8.776], [2.366, 7.298, 10.414], [6.566, 6.124, 14.537], [5.306, 8.948, 6.294], [2.887, 5.993, 11.22], [6.535, 7.332, 12.135], [5.923, 6.235, 5.652], [10.247, 4.506, 8.962], [1.723, 9.815, 7.354], [6.281, 4.722, 6.223], [6.855, 5.044, 7.712], [4.933, 3.802, 6.295], [8.547, 2.899, 7.631], [9.44, 5.187, 6.558], [0.447, 2.175, 8.224], [0.943, 2.064, 6.655], [4.836, 10.209, 7.252], [7.112, 4.769, 13.89], [2.109, 4.004, 14.444], [0.864, 0.371, 16.854], [9.266, 0.974, 20.281], [0.593, 5.782, 24.252], [0.588, 8.224, 24.314], [9.342, 1.836, 23.891], [2.338, 5.831, 22.293], [4.088, 5.781, 24.25], [2.34, 0.584, 22.309], [2.339, 7.077, 23.882], [9.542, 1.125, 17.07], [2.484, 9.965, 18.8], [9.339, 8.556, 22.5], [5.865, 8.134, 15.996], [5.842, 1.836, 23.891], [5.702, 10.106, 18.467], [5.931, 0.971, 20.194], [7.676, 0.312, 16.515], [2.387, 6.019, 20.184], [5.836, 5.835, 22.292], [4.162, 2.003, 20.234], [0.592, 4.418, 22.775], [2.34, 3.302, 22.494], [7.59, 8.224, 24.315], [0.59, 2.98, 24.31], [7.541, 9.912, 20.542], [9.339, 7.08, 23.884], [0.388, 1.974, 12.739], [9.349, 7.705, 18.736], [7.594, 4.84, 20.595], [5.306, 4.899, 18.439], [5.903, 2.142, 18.334], [9.234, 6.1, 20.188], [4.09, 9.67, 22.791], [0.571, 9.946, 20.625], [9.342, 5.832, 22.296], [4.146, 3.304, 18.621], [7.591, 9.672, 22.794], [5.841, 3.306, 22.496], [7.591, 0.538, 24.268], [2.34, 1.833, 23.892], [0.59, 9.67, 22.792], [9.344, 3.302, 22.492], [7.593, 4.418, 22.773], [0.593, 0.536, 24.268], [4.088, 8.222, 24.312], [0.609, 8.74, 19.058], [4.091, 0.536, 24.267], [7.578, 1.933, 20.569], [3.99, 4.614, 20.589], [2.228, 2.333, 18.665], [0.582, 1.991, 20.525], [5.841, 8.56, 22.504], [7.593, 2.981, 24.306], [5.84, 0.588, 22.309], [5.839, 7.078, 23.882], [0.437, 6.392, 16.33], [5.664, 0.848, 16.828], [5.767, 7.625, 18.719], [4.09, 4.418, 22.775], [2.339, 8.556, 22.5], [0.636, 4.683, 20.63], [9.341, 0.582, 22.31], [4.027, 7.175, 20.474], [7.588, 5.783, 24.246], [4.166, 10.047, 15.867], [2.371, 0.942, 20.213], [0.686, 7.226, 20.35], [8.129, 8.378, 14.845], [4.089, 2.979, 24.308], [2.445, 0.822, 15.797], [7.559, 8.649, 18.992], [5.797, 5.91, 20.074], [6.216, 0.924, 14.465], [3.954, 1.947, 16.722], [0.581, 3.452, 19.024], [8.093, -0.167, 14.42], [2.908, 8.852, 10.614], [2.868, 4.761, 15.624], [9.411, 5.16, 16.569], [8.291, 1.933, 12.845], [7.268, 9.847, 12.555], [4.202, -0.496, 20.694], [3.035, 4.183, 13.123], [6.337, 2.012, 12.795], [9.433, 2.277, 18.672], [7.534, 7.248, 20.371], [2.318, 6.294, 16.712], [9.358, -0.32, 18.6], [2.415, 7.53, 18.442], [9.66, 4.99, 18.529], [8.828, 0.511, 11.194], [2.287, 3.333, 10.636], [7.76, 5.026, 12.426], [9.524, 1.153, 15.024], [4.103, 8.708, 19.156], [9.883, 2.92, 14.185]]}, "run_times": ["melt and quench of 2 cells with the learned potential PET-MAD, 64 runs (168 atoms): 2,034 to 7,077 s each on 4 vCPUs (AMD EPYC, Intel Xeon).", "r²SCAN relaxation, 127 runs (168 atoms): 129 to 1,223 s each on 16 vCPUs (AMD EPYC, Intel Xeon).", "HSE06 single point, 4 runs (168 atoms): 592 to 696 s each on 16 vCPUs (AMD EPYC, Intel Xeon)."]}